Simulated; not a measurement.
{"formula": "(H3O)(HF)3F", "space_group": "P-1", "property": "lattice thermal conductivity", "of": {"temperature_K": 300}, "method": {"name": "the phonons' Boltzmann equation by relaxation times, with three-phonon and isotope scattering, and wave-like tunnelling between branches, on forces from r²SCAN+rVV10", "program": "The DFT code and phono3py 4.13, with our own scripts for the force constants", "known_error": "In our tests near 300 K, some in PBEsol, crystals that were too anharmonic for this method or had imaginary modes came out at 0.3 to 4 times the measured value."}, "notes": ["The crystal is taken as perfectly ordered, and any mixing of its elements on one kind of site, as in a solid solution, would usually lower the conductivity, and greatly if their masses differ widely.", "Hydrogen's zero-point motion is large, and its effect on the force constants is left out. An element's sites are numbered in the order in which the structure lists them.", "Wavevectors q are in the reciprocal axes of the conventional cell.", "The remaining notes are on the crystal's structure and ground state.", "In a crystal of molecules, the gap in r²SCAN+rVV10 was typically 35 to 45% narrower than by G₀W₀ in our tests."], "caution": "Some of these results are doubtful; see the notes after them.", "structure": {"cell": {"a": 5.374, "b": 6.049, "c": 6.731, "alpha": 101.04, "beta": 114.83, "gamma": 106.97}, "sites": [["O", "2i", 0.1044, 0.1596, 0.3952], ["H", "2i", 0.0737, 0.2713, 0.503], ["H", "2i", 0.0994, 0.9739, 0.74], ["H", "2i", 0.1044, 0.6794, 0.2479], ["H", "2i", 0.2246, 0.2583, 0.3363], ["H", "2i", 0.3774, 0.8117, 0.104], ["H", "2i", 0.4138, 0.3113, 0.1152], ["F", "2i", 0.03, 0.5964, 0.3351], ["F", "2i", 0.1966, 0.8152, 0.1173], ["F", "2i", 0.3849, 0.1792, 0.9118], ["F", "2i", 0.4288, 0.4046, 0.2618]], "relaxed_in": "r²SCAN+rVV10", "starting_structure": "a calculated one from the Materials Project"}, "values": {"conductivity_W_per_m_K": null}, "ground_state": {"method": "r²SCAN+rVV10", "program": "dft", "energy_above_hull_meV_per_atom": 0, "magnetic_order": "none"}, "notes_on_the_results": {"notes": ["The conductivity isn't settled, since the fitted force constants give imaginary phonons, among them one of 6i cm⁻¹ at q = (0, 1/2, 1/2) (in the Brillouin zone of P-1), with 88% of its kinetic energy on F (33% on F1 and 22% on F4), which may be the fit's error or a real instability.", "With the imaginary modes simply left out, phono3py gives 1.2 W/(m K) at 300 K, as a mean over directions, with principal values from 0.55 to 1.8. That is by relaxation times and tunnelling, and without four-phonon scattering. It may be far off, and counts as no value. In our test in DFT, five real crystals with modes of up to 110i cm⁻¹ came out at 0.3 to 1.9 times their measured conductivities.", "In its harmonic spectrum, by frozen waves, a mode at Γ or on the zone's boundary is too soft, beside the calculation's noise, to be sure of its frequency or that it's real."]}, "run_times": {"this_property": ["Drawing of randomly displaced supercells: 5 s on 4 vCPUs (AMD EPYC).", "r²SCAN+rVV10 single point, 140 runs: from 4 s (66 atoms, 2×2×2 k-mesh) to 16 s (110 atoms, 6 k-points) on 16 vCPUs, summing to 19 min.", "r²SCAN+rVV10 single point, 6 runs (66 atoms, 4 k-points): 11 to 18 s each on 4 vCPUs (Intel Xeon), summing to 80 s.", "r²SCAN DFPT permittivity and Born charges with their ground state (22 atoms, 64 k-points, further k-points of its own for the field's response): 12 s on 16 vCPUs (Intel Xeon).", "phono3py, harmonic phonons, after a fit of force constants to given forces (22 atoms, 343 q-points): 13 min on 16 vCPUs (AMD EPYC).", "phono3py, phonon Boltzmann transport by relaxation times with three-phonon scattering, after a fit of force constants to given forces (22 atoms, 343 q-points): 16 min on 16 vCPUs (AMD EPYC).", "Together these used 13 vCPU-hours."]}}